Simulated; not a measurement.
{"formula": "BaY2S4", "space_group": "Cmcm", "property": "refractive index and optical absorption", "method": {"name": "r²SCAN+rVV10 by independent particles, moved to HSE06's gap, without excitons, local fields, phonons or spin–orbit coupling", "program": "dft", "known_error": "In our tests on 54 crystals with direct gaps over 1.2 eV, it missed the refractive index measured below the gap by 3% on average, while Abbe numbers were about a quarter too high, and absorption near the edge was often only half the measured."}, "notes": ["The onsets share the error of HSE06's gap. In our tests on 150 semiconductors to which it gave 1 to 4 eV, HSE06 missed the measured gap by 0.3 eV on average, and was up to about 1 eV too narrow in ionic ones.", "Coordinates of k are in the reciprocal axes of the conventional cell.", "The remaining notes are on the crystal's structure and ground state.", "The gap in r²SCAN+rVV10 is typically 20 to 30% too narrow, by our tests."], "caution": "The crystal's structure or ground state is in some doubt; see the notes after the results.", "structure": {"cell": {"a": 4.026, "b": 13.143, "c": 13.567}, "sites": [["Ba", "4c", 0, 0.1108, 0.25], ["Y", "8f", 0, 0.3653, 0.0671], ["S", "4a", 0, 0, 0], ["S", "4c", 0, 0.4358, 0.25], ["S", "8f", 0, 0.2671, 0.6107]], "relaxed_in": "r²SCAN+rVV10", "starting_structure": "a calculated one from the Alexandria database"}, "values": {"refractive_index_at_long_wavelengths": 2.34, "electronic_permittivity": 5.48, "refractive_index_at_589_nm": 2.47, "refractive_index_at_589_nm_by_polarisation": {"along a": 2.49, "along b": 2.46, "along c": 2.46}, "birefringence_at_long_wavelengths": 0.023, "birefringence_at_589_nm": 0.031, "abbe_number": null, "onset_of_direct_absorption_at_1_per_μm_eV": 2.96, "onset_above_band_gap_eV": 0.77, "onset_of_direct_absorption_at_10_per_μm_eV": 3.78, "direct_absorption_at_589_nm_per_μm": 0, "efficiency_of_an_ideal_solar_cell_0.5_μm_thick_by_direct_absorption_percent": 6.0}, "ground_state": {"method": "r²SCAN+rVV10", "program": "dft", "energy_above_hull_meV_per_atom": 29, "magnetic_order": "none"}, "notes_on_the_results": {"notes": ["Every transition is moved up by 0.58 eV, which makes the least direct gap 2.45 eV, as in HSE06. The band gap in HSE06 is 2.19 eV, and without phonons nothing is absorbed between the two.", "The transition across r²SCAN+rVV10's least direct gap, at a point near k = (0, 1, 0.17), is weak: its Kane energy 2|p|²/m is 0.03 eV, as a mean over polarisations (0.00 along a, 0.08 along b and 0.00 along c). The first transition at that point whose mean Kane energy is 1 eV or more lies 0.88 eV higher.", "Direct absorption that is under 1 per μm, but can still matter in a thick piece, begins at the least direct gap of 2.45 eV.", "Some polarisation reaches 1 per μm at 2.64 eV, and at 3.39 eV all of them do, a spread of 0.75 eV. By axis, it is first reached at 2.91 eV along a, 2.64 eV along b and 3.39 eV along c. In between, the strongest absorption falls back to 1.8 per μm, at 3.28 eV.", "Up to 9 eV, the mean ε₂, smoothed by 0.1 eV, has peaks of 8.2 at 5.0 eV and 7.4 at 7.8 eV.", "The mean index rises by 0.1195 from 656 to 486 nm, for an Abbe number of 12.3, which doesn't count, since the crystal absorbs at or near those wavelengths.", "Sunlight (AM1.5G) offers 10.7 mA/cm² above the band gap of 2.19 eV, of which a film 500 nm thick on a mirror, with no reflection at its front, absorbs 3.5 by direct transitions. With only the radiative loss of a perfect absorber with that gap, a film's efficiency would be 6.0%.", "The remaining notes are on the crystal's structure and ground state.", "The crystal lies 29 meV per atom above another structure of this formula, one from the Materials Project in space group Pnma."]}, "run_times": {"this_property": ["HSE06 single point with band energies (14 atoms, 24 k-points, bands at 3 k-points): 16 s on 16 vCPUs (AMD EPYC).", "r²SCAN+rVV10 single point with independent-particle optics (14 atoms, 48 k-points, 24-point k-mesh for the optics, 152 bands, k·p interpolation between the k-points): 76 s on 4 vCPUs (AMD EPYC).", "r²SCAN+rVV10 single point with independent-particle optics (14 atoms, 48 k-points, 1 k-point for the optics, 55 empty bands): 28 s on 4 vCPUs (AMD EPYC).", "Together these used 11 vCPU-minutes."]}}